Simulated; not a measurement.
{"formula": "YSc2S3", "space_group": "Immm", "property": "relaxed structure and formation energy", "method": {"name": "r²SCAN", "program": "dft", "known_error": "On compounds other than oxides and halides in our tests, it missed measured formation enthalpies by 0.06 eV per atom and volumes by 1.6% on average. Its competing phases and elements may have used any of our builds. Put on one zero, their energies agreed within 0.13 meV per atom in nine of ten, but about one magnetic run in fifty ended in another state."}, "notes": ["A learned potential took the relaxation's first steps, and DFT finished it. No distortion of lower symmetry was looked for, except any that an order of spins or orbitals brings, so the crystal may be unstable against one.", "The hull is built from a list of measured and predicted phases of these elements, in the same method. Most of those were relaxed by a learned potential and then loosely by DFT, which in a few left the potential's cell as it was.", "In our tests the cohesive energies of 22 transition metals missed by 0.4 eV per atom on average, and a compound carries its elements' errors in proportion.", "The states at the Fermi level are averaged over about 0.1 eV.", "A label such as S1 counts that element's sites, in the structure's order.", "The formation energy is relative to hcp Y (ferromagnetic in r²SCAN, unlike the real metal; the moments lower that metal by about 40 meV per Y atom), hcp Sc (ferromagnetic in r²SCAN, unlike the real metal; the moments lower that metal by about 40 meV per Sc atom) and orthorhombic S₈."], "structure": {"cell": {"a": 3.759, "b": 5.336, "c": 11.284}, "sites": [["Y", "2a", 0, 0, 0], ["Sc", "4i", 0, 0, 0.3383], ["S", "2d", 0.5, 0, 0.5], ["S", "4j", 0.5, 0, 0.1763]], "relaxed_in": "r²SCAN", "before_relaxation": {"source": "a calculated one from the Alexandria database", "space_group": "Immm", "cell": {"a": 3.771, "b": 5.347, "c": 11.3}, "sites": [["Y", "2a", 0, 0, 0], ["Sc", "4i", 0, 0, 0.3408], ["S", "2d", 0.5, 0, 0.5], ["S", "4j", 0.5, 0, 0.1773]]}}, "values": {"formation_energy_eV_per_atom": -2.139, "energy_above_hull_meV_per_atom": 31, "cohesive_energy_eV_per_atom": 5.65, "band_gap_eV": 0.0, "states_at_fermi_level_per_eV_per_atom": 0.49, "unenhanced_sommerfeld_coefficient_mJ_per_K2_per_mol_of_atoms": 1.16, "density_g_per_cm3": 4.03, "volume_Å3_per_atom": 18.86, "magnetic_order": "none", "dimensions_of_bonding": 3, "is_polar": false, "nearest_neighbours_Å": {"Sc–S": 2.62, "Y–S": 2.67}, "neighbours": {"Y": "6 S (2 at 2.67 and 4 at 2.74 Å) [YS₆ octahedron, angles 87 to 93°]", "Sc": "6 S (4 at 2.62 and 2 at 2.67 Å) and 7 Sc (1 at 3.65, 2 at 3.76 and 4 at 3.82 Å) [ScS₆ octahedron]", "S1": "4 Sc at 2.62 Å and 2 Y at 2.67 Å", "S2": "4 Sc (2 at 2.62 and 2 at 2.67 Å) and 2 Y at 2.74 Å"}, "shortest_distances_of_other_pairs_Å": {"Y–Sc": 3.74, "Y–Y": 3.76}, "lowest_mixture_of_other_formulas": [{"formula": "ScS", "space_group": "P6_3/mmc", "share_of_atoms": 0.667, "formation_energy_eV_per_atom": -2.123, "structure_is_by_analogy": true}, {"formula": "YS", "space_group": "Fm-3m", "share_of_atoms": 0.333, "formation_energy_eV_per_atom": -2.264, "structure_is_from": "the Materials Project"}], "energy_above_that_mixture_meV_per_atom": 31}, "notes_on_the_results": {"notes": ["Through its 6 S, Y shares edges with 2 Y and 10 Sc, and corners with 2 Y (Y–S–Y 180°) and 4 Sc. Through its 6 S, Sc shares edges with 5 Y and 7 Sc, and corners with 2 Y and 4 Sc (Sc–S–Sc 173 to 180°).", "Another structure of this formula, one from OQMD in space group P-3m1, lies 9 meV per atom below the crystal. That structure has a formation energy of −2.148 eV per atom and 18.8 Å³ per atom, and is listed with 6 atoms in its primitive cell. On its own mesh of k-points, that structure's gap is zero in r²SCAN.", "No lower state came from starting with parallel or opposed spins."]}, "run_times": {"relaxation_and_ground_state": ["The learned potential PET-MAD, first guess at the structure, which DFT may not use (6 atoms): 8 s on 4 vCPUs (Intel Xeon).", "r²SCAN single point, 10 runs: from 5 s (6 atoms, 432 k-points, light settings) to 17 s (12 atoms, 160 k-points, spin-polarised, light settings) on 4 vCPUs (Intel Xeon), summing to 99 s.", "r²SCAN single point, 2 runs (12 atoms, 216 k-points, spin-polarised, light settings): 13 s each on 16 vCPUs (Intel Xeon).", "r²SCAN relaxation (6 atoms, 320 k-points, 6 steps): 22 s on 4 vCPUs (Intel Xeon).", "r²SCAN relaxation (6 atoms, 960 k-points, 6 steps): 11 s on 16 vCPUs (Intel Xeon).", "r²SCAN single point with band energies (6 atoms, 432 k-points, bands at 307 k-points): 9 s on 16 vCPUs (Intel Xeon).", "Together these used 21 vCPU-minutes."]}}